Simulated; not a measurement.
{"formula": "YAlTeO6", "space_group": "P-31c", "property": "large polarons", "method": {"name": "r²SCAN, by Fröhlich's model and Feynman's solution of it, from the band masses, the Born charges and the vibrations at Γ", "program": "dft", "known_error": "In our tests on six simple semiconductors and halides, the electrons' coupling lay within 20% of the value that follows from measurements in five (listed by Devreese, arXiv:cond-mat/0004497) and was half of it in CuCl (whose measured phonon we took from memory), and holes, edges of d or f bands and compounds of Pb, Bi or Po weren't tested."}, "notes": ["Spin–orbit coupling is left out. Where an edge is made of the levels of Te, other than s levels, it can change that carrier's mass severalfold, and the other values change with the mass.", "Masses are in electron masses, at the polar phonons' energy from each band edge, and α is the Fröhlich coupling. The model leaves out short-range forces, which can trap a carrier whatever its α.", "Here k is in the reciprocal vectors of the cell that is given.", "The remaining notes are on the crystal's structure and ground state.", "The gap in r²SCAN is typically 20 to 30% too narrow, by our tests."], "values": {"electron_frohlich_coupling": 2.25, "electron_polaron_binding_meV": 162, "electron_polaron_mass_m_e": 0.98, "hole_frohlich_coupling": 6.11, "hole_polaron_binding_meV": null, "hole_polaron_mass_m_e": null, "mean_longitudinal_polar_phonon_meV": 70}, "structure": {"cell": {"a": 5.017, "c": 9.79}, "sites": [["Y", "2b", 0, 0, 0], ["Al", "2c", "1/3", "2/3", 0.25], ["Te", "2d", "2/3", "1/3", 0.25], ["O", "12i", 0.002, 0.3666, 0.1421]], "relaxed_in": "r²SCAN", "starting_structure": "a calculated one from the Alexandria database"}, "ground_state": {"method": "r²SCAN", "program": "dft", "energy_above_hull_meV_per_atom": 0, "magnetic_order": "none"}, "notes_on_the_results": {"notes": ["ε∞ is 3.48 and ε₀ is 11.7, and 1/ε∞ − 1/ε₀, as a mean over directions, is 0.201. The longitudinal polar modes that screen most lie between 27 and 98 meV. One mean stands for them only roughly.", "Electrons, at Γ: the conductivity mass is 0.63, and α uses ⟨√m⟩² = 0.60. Summed over the polar modes, α is 2.25, and with a mean phonon of 70 meV the length √(ħ/2mω) is 9.5 Å. The polaron is bound by 162 meV, and its mass is 0.98.", "Holes, at a point near k = (0.21, 0.17, 0.07): the conductivity mass is 4.4, and α uses ⟨√m⟩² = 4.5. Summed over the polar modes, α is 6.11, and with a mean phonon of 70 meV the length √(ħ/2mω) is 3.5 Å. The polaron is bound by 482 meV, and its mass is 61. With the band's anisotropy, the coupling adds to the polaron's mass, to first order, as α = 7.93 would in a round band. By direction and band, the masses run from about 2.1 to 18 or more, so one mass stands for them only roughly. The polaron's binding and mass count as no value, since so strongly coupled a carrier may well trap itself and hop, which a large polaron's model doesn't describe.", "Each band within 0.12 eV of an edge is calculated out to 0.4 Å⁻¹ from it, and interpolated smoothly between the calculated directions. The conductivity mass is from the carriers' mean squared speed in those bands, by Boltzmann's weights. Their kT is set to two fifths of the phonons' energy, so that a parabolic band's current would be carried at that energy.", "For the coupling and the range of masses, a band is taken as a parabola in each direction, which understates α and the polaron's mass where it flattens further out. Where it doesn't reach the phonons' energy, the parabola is fitted where it comes nearest to that, and is rough. In the coupling, a split-off band counts by its Boltzmann factor at 300 K, or is left out if it's over 0.04 eV away and flat in some direction. A polaron's mass is the conductivity mass times the factor that Feynman's whole solution gives for the ellipsoid that best fits its band."]}, "run_times": {"this_property": ["r²SCAN DFPT Γ-point phonons, permittivity and Born charges with their ground state (18 atoms, 48 k-points, further k-points of its own for the field's response): 51 s on 4 vCPUs (AMD EPYC 9R45).", "r²SCAN single point with band energies, 2 runs (18 atoms, 48 k-points): 6 s (bands at 56 k-points) and 19 s (bands at 393 k-points) on 16 vCPUs (AMD EPYC).", "r²SCAN single point with band energies, 3 runs (18 atoms, 48 k-points): from 6 s (bands at 1 k-point) to 8 s (bands at 21 k-points) on 4 vCPUs (AMD EPYC), summing to 22 s.", "Together these used 12 vCPU-minutes."]}}